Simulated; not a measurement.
{"material": "amorphous SiO₂/largely crystalline HfO₂ with an oxide layer of 75% Al and 25% Li", "family": "dipole layers between amorphous silica and largely crystalline hafnia", "design": {"dopant": "Al", "codopant": "Li", "share": 25}, "added_cations_1e14_per_cm2": {"Al": 5.44, "Li": 1.81}, "method": "Learned potentials made this structure. NEP89 quenched the two films, and PET-MAD relaxed them, and then, with every mass set to 25 u, melted the middle of the stack at 5000 K, held it at 3200 K for 4.5 ps, cooled it to 1400 K in 9 ps and then to 100 K, and relaxed it. r²SCAN at 500 eV (PAW, Γ point, dipole correction) then relaxed it for up to 12 steps, towards 0.12 eV/Å. Atoms tagged 0 stayed where the potentials put them, and those tagged 2 moved as one body. The undoped stacks' and crystalline oxides' values were calculated beforehand in the DFT code, with the same PAW files. A threshold shift is the vacuum step of a blank, which is the same stack with a layer of HfO₂, less this stack's.", "check_against_measurements": "This method missed its check: for six elements, differences between mean shifts were 0.32 V off, where 0.25 was allowed and predicting no change gives 0.44. That supports a large change's direction, and not its size. The other quantities are unchecked. Measured with Al alone, in other stacks: +40 mV for each 10¹⁴/cm² (Suarez-Segovia et al., IEEE Electron Device Letters), and +0.12 V for 0.56 nm of its oxide (Zheng et al., IEEE Transactions on Electron Devices, 2022). No measured shift was compared for Li.", "limits": "There is no silicon channel, gate metal or fixed charge, and the layer was put at the interface by hand. The potentials have no explicit long-range electrostatics. PET-MAD's energies favour large dipoles more than r²SCAN's do, so it probably exaggerates differences between layers. The slab's free faces can set its gap. The melt's height is fixed by an assumed volume for each oxide, which the added thickness mostly repeats.", "note": "This is one small glass. Its step scatters from glass to glass by 0.6 to 1.2 V, depending on the layer, so only the mean of many is a prediction. A state's shares are as the DFT code divides it among the atoms, and another division would give other shares.", "zero_of_the_shifts": "The blank only adds HfO₂ to HfO₂, which should shift nothing, yet its vacuum step lies 0.26 ± 0.05 V from that of the stack with no layer, for an unknown cause. So the zero of these shifts is unsure by about that much, and those from the blank were mostly more negative than the measured ones.", "threshold_shift_of_all_cells_V": {"mean": -0.305, "standard_error": 0.081, "cells": 128, "mean_from_the_stack_with_no_layer": -0.041}, "r2SCAN": {"vacuum_step_hafnia_less_silica_eV": -1.225, "slab_gap_eV": 3.942, "highest_filled_state_shares": {"O": 0.92, "Si": 0.05, "Hf": 0.0, "Al": 0.0, "Li": 0.03}, "lowest_empty_state_shares": {"O": 0.35, "Si": 0.0, "Hf": 0.65, "Al": 0.0, "Li": 0.0}, "threshold_shift_V": 0.134, "largest_force_left_eV_per_angstrom": 0.104, "dopants": {"Al": {"effective_coordination_number": 4.16, "oxygen_bond_angstrom": 1.779, "share_of_its_oxygens_on_Si": 0.27, "share_of_its_oxygens_on_Hf": 0.77}, "Li": {"effective_coordination_number": 3.0, "oxygen_bond_angstrom": 1.931, "share_of_its_oxygens_on_Si": 1.0, "share_of_its_oxygens_on_Hf": 0.14}}, "Si_O_Si_bridges": 39, "oxygens_on_one_Si": 18, "O_O_bonds": 0}, "structure_from_the_learned_potentials": {"cell_angstrom": [10.5, 10.5, 28.0], "elements": "O O O Si O O Si Si O O O O O O Si O O Si Si O O O Si O O Si Si Si Si O O O Si Si O O O O O O O O O Si O Si O O O O O O Si Si Si O Si O Si O Si O O Si O Si Si O O O O O O O Hf Hf O O O Hf O O O Hf O Hf Hf O O O O Hf O Hf O O Hf O Hf O Hf O O Hf O Hf O O O O O O Hf O O O O Hf Hf Hf O O O O O Hf O Hf O O O Hf Hf Hf O O Hf O Hf O O O O O O O O O O Al Al Al Al O O O Al Li O Li O Al", "tags": "010101000100110001111001111100000010100001110011001100111000000011110011212111122111122221111111211112222122122221112211222111121211211221221121111111111111111111", "positions_angstrom": [[1.491, 1.993, 8.642], [2.669, 3.687, 10.382], [9.067, 2.102, 5.136], [5.036, 8.345, 11.521], [9.126, 8.83, 7.294], [5.614, 6.875, 11.207], [10.117, 4.784, 8.018], [3.852, 3.66, 6.305], [1.049, 8.034, 7.36], [4.432, 8.759, 10.048], [8.272, 7.332, 5.293], [5.706, 0.946, 7.863], [7.19, 2.227, 9.457], [0.633, 10.025, 8.867], [5.2, 6.271, 6.92], [8.322, 10.027, 5.098], [3.523, 3.583, 7.865], [1.468, 0.695, 9.655], [1.876, 6.471, 15.365], [0.348, 4.206, 12.322], [8.173, 8.214, 11.135], [2.605, 4.09, 5.393], [10.39, 8.672, 8.296], [0.943, 0.752, 11.146], [9.467, 6.112, 11.551], [7.069, 3.08, 10.831], [7.579, 9.702, 11.174], [9.799, 4.611, 11.118], [1.323, 4.971, 5.767], [8.034, 4.657, 5.49], [4.728, 7.453, 5.914], [4.507, 6.543, 8.367], [7.152, 0.854, 8.614], [3.943, 8.838, 6.21], [2.352, 7.095, 9.678], [4.949, 4.838, 6.215], [10.39, 4.671, 9.594], [9.481, 3.463, 7.314], [6.614, 1.457, 5.417], [8.233, 0.871, 7.395], [0.058, 4.29, 5.028], [7.263, 10.108, 9.594], [10.4, 3.42, 15.735], [3.601, 7.75, 9.033], [1.112, 4.947, 7.395], [1.286, 8.006, 5.748], [8.675, 0.152, 11.852], [3.254, 1.092, 9.694], [4.82, 10.1, 5.783], [6.773, 6.34, 7.181], [8.574, 3.614, 11.124], [9.973, 7.622, 9.414], [9.26, 3.594, 5.697], [5.319, 1.043, 6.273], [2.879, 2.671, 9.134], [2.072, 10.278, 13.575], [1.79, 1.221, 14.31], [9.29, 6.03, 7.378], [9.034, 8.709, 5.669], [0.013, 8.662, 5.02], [8.076, 6.075, 6.297], [2.578, 8.879, 5.359], [1.52, 6.485, 5.27], [8.101, 0.973, 5.772], [6.129, 9.514, 11.869], [5.612, 5.384, 11.818], [9.654, 7.612, 10.994], [0.245, 6.47, 15.605], [3.565, 8.89, 7.789], [4.25, 2.17, 5.877], [3.957, 8.319, 12.661], [6.071, 4.344, 10.62], [6.929, 5.39, 22.274], [9.828, 1.442, 17.681], [4.217, 5.627, 22.374], [1.676, 8.336, 17.935], [10.452, 8.739, 17.026], [1.002, 10.01, 18.958], [6.949, 3.606, 18.992], [4.333, 1.724, 22.413], [8.241, 0.275, 22.416], [4.132, 4.985, 12.351], [8.569, 5.997, 14.726], [9.544, 10.145, 18.337], [1.874, 5.244, 14.25], [6.998, 7.317, 21.587], [1.435, 3.583, 20.805], [5.295, 7.34, 22.807], [0.015, 3.507, 22.393], [6.586, 2.18, 12.062], [0.51, 7.133, 19.089], [10.453, 10.144, 12.654], [6.229, 9.861, 18.128], [9.231, 1.786, 15.678], [6.905, 8.167, 15.747], [6.645, 5.316, 13.01], [9.591, 9.097, 22.209], [0.067, 5.166, 20.525], [9.461, 5.89, 18.785], [5.31, 7.014, 18.042], [5.861, 3.228, 16.735], [8.057, 8.075, 22.98], [8.344, 6.2, 20.443], [9.207, 5.127, 21.968], [5.724, 1.974, 20.98], [2.46, 4.057, 12.447], [2.747, 2.134, 21.332], [4.927, 5.414, 20.559], [8.308, 6.932, 17.537], [2.363, 5.04, 21.811], [3.012, 0.016, 22.573], [8.516, 9.031, 20.499], [6.419, 3.896, 20.826], [4.53, 9.875, 15.098], [3.593, 9.853, 20.256], [0.393, 1.838, 20.319], [10.29, 6.787, 22.453], [4.206, 8.954, 22.043], [6.523, 10.178, 16.051], [4.706, 8.815, 18.809], [4.664, 3.674, 22.888], [5.525, 0.035, 22.534], [8.052, 3.314, 21.872], [2.285, 1.158, 15.83], [9.515, 4.022, 18.471], [3.611, 5.573, 18.473], [2.215, 4.5, 19.249], [9.418, 1.819, 21.75], [6.496, 5.222, 16.202], [0.239, 0.369, 22.361], [5.147, 1.295, 16.687], [10.16, 4.767, 14.419], [6.861, 0.134, 20.908], [9.095, 7.924, 15.604], [4.351, 4.029, 17.626], [2.91, 7.367, 22.269], [1.72, 0.238, 20.84], [5.917, 3.307, 14.726], [1.327, 6.844, 21.062], [5.832, 8.788, 20.64], [8.307, 1.263, 19.84], [7.706, 2.408, 16.907], [0.869, 8.813, 21.176], [3.015, 7.45, 19.369], [7.442, 0.919, 14.679], [2.406, 7.901, 14.934], [8.388, 3.401, 14.204], [3.333, 9.53, 17.492], [0.291, 8.434, 11.746], [7.146, 4.854, 14.568], [6.975, 2.315, 13.721], [3.709, 0.361, 16.342], [8.493, 2.626, 18.498], [2.477, 6.378, 16.916], [0.134, 1.202, 14.193], [9.598, 9.008, 14.132], [3.322, 9.07, 14.034], [4.464, 10.347, 9.078], [2.478, 2.429, 13.48], [2.263, 5.37, 9.198], [8.505, 10.101, 16.573], [6.654, 6.809, 16.906]]}, "structure_after_r2SCAN": {"cell_angstrom": [10.5, 10.5, 28.0], "elements": "O O O Si O O Si Si O O O O O O Si O O Si Si O O O Si O O Si Si Si Si O O O Si Si O O O O O O O O O Si O Si O O O O O O Si Si Si O Si O Si O Si O O Si O Si Si O O O O O O O Hf Hf O O O Hf O O O Hf O Hf Hf O O O O Hf O Hf O O Hf O Hf O Hf O O Hf O Hf O O O O O O Hf O O O O Hf Hf Hf O O O O O Hf O Hf O O O Hf Hf Hf O O Hf O Hf O O O O O O O O O O Al Al Al Al O O O Al Li O Li O Al", "tags": "010101000100110001111001111100000010100001110011001100111000000011110011212111122111122221111111211112222122122221112211222111121211211221221121111111111111111111", "positions_angstrom": [[1.491, 1.993, 8.642], [2.72, 3.687, 10.358], [9.067, 2.102, 5.136], [5.08, 8.322, 11.508], [9.126, 8.83, 7.294], [5.707, 6.893, 11.12], [10.117, 4.784, 8.018], [3.852, 3.66, 6.305], [1.049, 8.034, 7.36], [4.396, 8.748, 10.071], [8.272, 7.332, 5.293], [5.706, 0.946, 7.863], [7.232, 2.227, 9.442], [0.636, 10.021, 8.868], [5.2, 6.271, 6.92], [8.322, 10.027, 5.098], [3.523, 3.583, 7.865], [1.496, 0.688, 9.627], [2.046, 6.508, 15.334], [0.479, 4.245, 12.282], [8.199, 8.211, 11.165], [2.605, 4.09, 5.393], [10.39, 8.672, 8.296], [0.993, 0.775, 11.12], [9.502, 6.101, 11.543], [7.179, 3.08, 10.816], [7.604, 9.699, 11.17], [9.88, 4.607, 11.115], [1.323, 4.971, 5.767], [8.034, 4.657, 5.49], [4.728, 7.453, 5.914], [4.507, 6.543, 8.367], [7.152, 0.854, 8.614], [3.943, 8.838, 6.21], [2.338, 7.074, 9.66], [4.949, 4.838, 6.215], [10.434, 4.683, 9.583], [9.481, 3.463, 7.314], [6.614, 1.457, 5.417], [8.233, 0.871, 7.395], [0.058, 4.29, 5.028], [7.272, 10.104, 9.59], [10.627, 3.458, 15.626], [3.59, 7.741, 9.033], [1.112, 4.947, 7.395], [1.286, 8.006, 5.748], [8.72, 0.146, 11.827], [3.274, 1.076, 9.65], [4.82, 10.1, 5.783], [6.773, 6.34, 7.181], [8.709, 3.542, 11.129], [9.958, 7.623, 9.406], [9.26, 3.594, 5.697], [5.319, 1.043, 6.273], [2.891, 2.661, 9.121], [2.255, 10.288, 13.463], [1.98, 1.227, 14.193], [9.29, 6.03, 7.378], [9.034, 8.709, 5.669], [0.013, 8.662, 5.02], [8.076, 6.075, 6.297], [2.578, 8.879, 5.359], [1.52, 6.485, 5.27], [8.101, 0.973, 5.772], [6.143, 9.521, 11.849], [5.768, 5.418, 11.766], [9.675, 7.608, 10.99], [0.427, 6.474, 15.633], [3.565, 8.89, 7.789], [4.25, 2.17, 5.877], [4.051, 8.194, 12.694], [6.257, 4.39, 10.576], [7.182, 5.437, 22.153], [10.079, 1.472, 17.556], [4.47, 5.674, 22.253], [1.922, 8.381, 17.787], [10.668, 8.783, 16.953], [1.251, 10.039, 18.844], [7.218, 3.641, 18.882], [4.587, 1.771, 22.292], [8.494, 0.322, 22.295], [4.302, 4.965, 12.284], [8.74, 6.047, 14.686], [9.788, 10.187, 18.256], [2.035, 5.355, 14.146], [7.252, 7.364, 21.466], [1.688, 3.63, 20.684], [5.549, 7.387, 22.686], [0.268, 3.554, 22.272], [6.662, 2.211, 12.051], [0.773, 7.178, 18.966], [10.519, 10.162, 12.592], [6.451, 9.949, 18.053], [9.463, 1.837, 15.588], [7.088, 8.211, 15.684], [6.799, 5.411, 12.96], [9.845, 9.144, 22.088], [0.304, 5.202, 20.402], [9.731, 5.926, 18.665], [5.532, 7.076, 17.959], [6.101, 3.276, 16.703], [8.311, 8.122, 22.859], [8.597, 6.247, 20.322], [9.46, 5.174, 21.846], [5.978, 2.02, 20.859], [2.598, 4.111, 12.404], [3.001, 2.18, 21.211], [5.181, 5.461, 20.438], [8.504, 6.968, 17.482], [2.616, 5.086, 21.69], [3.265, 0.063, 22.452], [8.77, 9.077, 20.378], [6.672, 3.942, 20.704], [4.718, 9.901, 15.001], [3.849, 9.926, 20.147], [0.639, 1.881, 20.194], [10.544, 6.834, 22.332], [4.46, 9.0, 21.922], [6.736, 10.236, 15.981], [4.935, 8.88, 18.708], [4.918, 3.721, 22.767], [5.778, 0.081, 22.412], [8.305, 3.361, 21.751], [2.481, 1.176, 15.711], [9.763, 4.054, 18.351], [3.884, 5.614, 18.402], [2.43, 4.606, 19.149], [9.672, 1.866, 21.629], [6.679, 5.264, 16.151], [0.493, 0.416, 22.24], [5.367, 1.344, 16.566], [10.321, 4.833, 14.358], [7.114, 0.181, 20.787], [9.274, 7.978, 15.583], [4.625, 3.988, 17.713], [3.164, 7.414, 22.148], [1.974, 0.284, 20.719], [6.118, 3.364, 14.683], [1.58, 6.891, 20.941], [6.085, 8.835, 20.519], [8.562, 1.302, 19.715], [7.93, 2.411, 16.823], [1.122, 8.86, 21.055], [3.257, 7.523, 19.254], [7.679, 0.959, 14.599], [2.499, 8.012, 15.015], [8.57, 3.47, 14.124], [3.575, 9.604, 17.395], [0.332, 8.439, 11.704], [7.31, 4.905, 14.504], [7.155, 2.358, 13.685], [3.926, 0.421, 16.233], [8.751, 2.657, 18.388], [2.75, 6.338, 16.816], [0.323, 1.217, 14.094], [9.765, 9.041, 14.096], [3.464, 9.086, 14.012], [4.466, 10.314, 9.061], [2.649, 2.466, 13.39], [2.265, 5.355, 9.15], [8.702, 10.088, 16.521], [6.862, 6.855, 16.834]]}, "run_times": ["melt and quench of 2 cells with the learned potential PET-MAD, 64 runs (162 atoms): 2,732 to 5,122 s each on 4 vCPUs (AMD EPYC, Intel Xeon).", "r²SCAN relaxation, 128 runs (162 atoms): 128 to 1,038 s each on 16 vCPUs (AMD EPYC, Intel Xeon).", "HSE06 single point, 4 runs (162 atoms): 562 to 957 s each on 16 vCPUs (AMD EPYC, Intel Xeon)."]}